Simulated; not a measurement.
{"formula": "Ca2HfTiN4", "space_group": "P2/m", "property": "effective masses", "method": {"name": "r²SCAN without spin–orbit coupling or phonons, as the bare bands' conductivity masses, averaged over each edge's carriers at 300 K", "program": "The DFT code and BoltzTraP2 26.3.1"}, "notes": ["A carrier's mass is the harmonic mean over directions.", "The distance to the next band is the least at one k-point, among the states within 0.1 eV of the edge."], "caution": "Some of these results are doubtful; see the notes after them.", "structure": {"cell": {"a": 5.544, "b": 3.209, "c": 5.821, "beta": 108.5}, "sites": [["Ca", "1a", 0, 0, 0], ["Ca", "1e", 0.5, 0.5, 0], ["Hf", "1f", 0, 0.5, 0.5], ["Ti", "1g", 0.5, 0, 0.5], ["N", "2m", 0.244, 0, 0.7109], ["N", "2n", 0.2705, 0.5, 0.2919]], "relaxed_in": "r²SCAN", "starting_structure": "a calculated one from the Alexandria database"}, "values": {"electron_mass_mₑ": 0.35, "electron_masses_by_direction_mₑ": {"along b": 0.29, "at 2° from [101]": 0.31, "along [10−1]": 0.52}, "electron_density_of_states_mass_mₑ": 0.62, "effective_density_of_conduction_states_at_300_K_per_cm3": 1.2e+19, "conduction_bottom_at": "Γ", "distance_to_the_next_conduction_band_eV": 0.0, "hole_mass_mₑ": 0.45, "hole_masses_by_direction_mₑ": {"at 5° from a": 0.33, "along b": 0.4, "at 5° from the normal to the ab plane": 0.93}, "hole_density_of_states_mass_mₑ": 0.64, "effective_density_of_valence_states_at_300_K_per_cm3": 1.3e+19, "valence_top_at": "Γ", "distance_to_the_next_valence_band_eV": 0.0}, "ground_state": {"method": "r²SCAN", "program": "dft", "energy_above_hull_meV_per_atom": 37, "magnetic_order": "none"}, "notes_on_the_results": {"notes": ["The gap of these bands, 0.47 eV, is well under HSE06's with spin–orbit coupling, 1.04, so a light band's mass is probably too light.", "The remaining notes are on the crystal's structure and ground state.", "In r²SCAN, a gap as narrow as this crystal's is often half the real one, or less."], "on_the_method": {"known_error": "These bands' gap is far from HSE06's, which our tests don't cover, and a light band's mass can then be off by a factor of two or more."}}, "run_times": {"this_property": ["r²SCAN single point with band energies (8 atoms, 240 k-points, bands at 144 k-points): 16 s on 4 vCPUs (AMD EPYC).", "r²SCAN single point with band energies, 4 runs (8 atoms, 240 k-points): from 8 s (bands at 284 k-points) to 9 s (bands at 320 k-points) on 16 vCPUs (AMD EPYC), summing to 34 s.", "BoltzTraP2, band interpolation and Boltzmann transport (8 atoms, 5 bands, 653 irreducible k-points): 9 s on 4 vCPUs (Intel Xeon).", "Together these used 11 vCPU-minutes."]}}